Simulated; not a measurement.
{"formula": "Ba2N2Se", "space_group": "C2/c", "property": "electric field gradients and quadrupole couplings", "method": {"name": "r²SCAN+rVV10", "program": "dft", "known_error": "In our tests on 74 crystals, none a known magnet or with a U, 83 quadrupole couplings lay typically 10% from the measured ones, but small ones can be far off, and in four salts with nearly degenerate d orbitals Fe's Mössbauer splittings were mostly 1.6 to 3 times too large."}, "notes": ["The gradients are for atoms at rest. Vzz is the tensor's principal value of largest size. A coupling is the size of eQVzz/h, for the isotope's tabulated quadrupole moment Q (Stone, IAEA, INDC(NDS)-0833, 2021).", "The remaining notes are on the crystal's structure and ground state.", "r²SCAN+rVV10 can choose the wrong magnetic order, or give one to a crystal that really has none."], "caution": "The crystal's structure or ground state is in some doubt; see the notes after the results.", "structure": {"cell": {"a": 15.102, "b": 4.491, "c": 7.69, "beta": 102.4}, "sites": [["Ba", "8f", 0.1334, 0.2144, 0.138], ["N", "8f", 0.2287, 0.3523, 0.5253], ["Se", "4e", 0, 0.7186, 0.25]], "relaxed_in": "r²SCAN+rVV10", "starting_structure": "a calculated one from the Alexandria database"}, "values": {"sites": {"Ba": {"Vzz_1e21_V_per_m2": -8.94, "asymmetry": 0.37, "isotope": "137Ba", "quadrupole_coupling_size_MHz": 51.0, "highest_NQR_line_MHz": 26.1}, "N": {"Vzz_1e21_V_per_m2": -1.49, "asymmetry": 0.3, "Vzz_axis": "towards a neighbouring N", "isotope": "14N", "quadrupole_coupling_size_MHz": 0.735, "highest_NQR_line_MHz": 0.605}, "Se": {"Vzz_1e21_V_per_m2": 1.63, "asymmetry": 0.48}}}, "ground_state": {"method": "r²SCAN+rVV10", "program": "dft", "energy_above_hull_meV_per_atom": 45, "magnetic_order": "antiferromagnetic"}, "notes_on_the_results": {"notes": ["By Löwdin's projections, N's p orbital along the axis of Vzz holds 1.23 electrons, and the two across it 1.27 each on average. These counts move charge from anions to cations, so they compare only between sites with like neighbours, and to about 0.03 electron. In our tests an imbalance of under 0.2 electron followed the gradient poorly.", "The gradients are those of the magnetic state, whose order, uneven filling of the orbitals or slight distortion can give a site a gradient or an asymmetry that the structure's symmetry forbids. Where it makes a site's atoms differ, the largest is given. Vzz runs from −1.49 to −1.44 at N and from −8.94 to −8.43 at Ba. An NQR line leaves out the hyperfine field of that order, which would split it.", "The remaining notes are on the crystal's structure and ground state.", "In its magnetic order, a distortion shifts atoms by up to 0.01 Å, which is averaged out in the structure that is given.", "Where a spin is spread over several atoms, as here, the gap in r²SCAN+rVV10 was typically about half of HSE06's in our tests."]}, "run_times": {"this_property": ["r²SCAN+rVV10 single point with electric field gradients (20 atoms, 96 k-points, spin-polarised): 2.2 min on 16 vCPUs (AMD EPYC).", "r²SCAN+rVV10 single point (20 atoms, 96 k-points, spin-polarised): 2.6 min on 16 vCPUs (AMD EPYC).", "Together these used 77 vCPU-minutes."]}}